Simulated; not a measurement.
{"step": "CHNH* → CNH* + H*", "face": "hexagonal MoSi₂(10-11)", "about": "Part of a network of reactions for the thermal atomic layer deposition of MoSi2 on itself. The slab was cut from the crystal at rev-vdW-DF2's lattice (a = 4.612, c = 6.600 Å), and is 6.8 Å thick, with its lowest 45% of atoms held and Si outermost. In rev-vdW-DF2 it had the lowest surface energy, by only 0.7%, of 24 endings of 6 low-index faces that aren't polar, each in its smallest cell, at chemical potentials midway between those of the film's equilibria with its two neighbouring solids. In rev-vdW-DF2's tests of this slab with Cl, CO and an adatom, a finer k-mesh than the energies' moved an energy of adsorption by up to 0.02 eV (1.5%), a wider cell (where the site was the same) by 0.02 eV (1.3%), and more held layers by 0.03 eV (2.0%), where the percentages are of those energies' mean size. The solid MoSi2 of a cycle's reactions is the usual form, against which this one's static energy is +0.028 eV an atom in rev-vdW-DF2. The film is taken to be this form of the crystal, though it may grow in another, or be amorphous.", "method": "Plane-wave PAW DFT in our DFT code. rev-vdW-DF2 made the structures and vibrations, from starts that learned potentials proposed, and r²SCAN+rVV10, optB88-vdW and RPBE are single points on those structures. optB88-vdW is close kin to rev-vdW-DF2, so their agreement shows little, and RPBE has no dispersion, so it binds large fragments too weakly. A star marks what is adsorbed. Each fragment is alone in its cell on a clean face, where a film that grows is crowded and rough. Energies are electronic, with no zero-point energy unless they say so. The slab is Mo18Si42, with its lowest 27 atoms held, in a cell of 1.07 nm² by 22.5 Å, with a dipole correction. Its k-mesh is 2×2 shifted for structures and 3×3 for energies, which are extrapolated from a Gaussian smearing of 0.2 eV. Each energy had a search for lower electronic states. rev-vdW-DF2's also tested for a magnet, and the other methods have spin only where it found one. Wavenumbers are with the slab held still, so by the reduced mass the stretch of a bond to one of its atoms is too low, by up to about half where that atom is much the lighter. Reactants and products are each at their lowest found, and apart, from runs that aren't among those timed here. Atoms count as bonded within 1.22 times the sum of their covalent radii plus 0.1 Å, and hollows of different stacking aren't told apart.", "search": "The learned potential PET-MAD began 18 scans and 40 guesses with the bonds half made, and refined the lowest, which it also tried at 24 other places. Another learned potential climbed from 32 copies of the lowest tops. DFT tried 2 of the lowest paths, and a lower one may exist. Moves between sites and conformers are taken to be faster than the step. One calculator jumped between all these structures, which is the likely cause of any warning on its trajectory's energy.", "known_errors": ["Against 15 barriers of small molecules on Ru, Rh, Ir and NiAl, derived from measurements (three are those of functionals that match molecular beams, one of them RPBE), the mean absolute error was 0.41 eV (46% of the mean size) in rev-vdW-DF2, 0.50 (55%) in r²SCAN+rVV10, 0.35 (39%) in optB88-vdW and 0.16 (18%) in RPBE. On average rev-vdW-DF2 put the 7 from the gas 0.56 eV (77%) too low, the 5 splittings on the surface 0.29 eV (31%) too low and the 3 recombinations 0.28 eV (22%) too high. In rev-vdW-DF2, 29 differences between them of over 0.2 eV (0.87 on average) were 58% off, and 86% had the right sign. So rev-vdW-DF2 missed our pass mark (0.2 eV and 25%, with differences under 50% off and 85% right in sign). RPBE met it. Trends between faces are barely tested. No measured case had a halogen, a precursor or a large ligand, or was on Mo or a silicide.", "A random 162 steps were searched again on PET-MAD alone, about three times as hard and from another seed. In rev-vdW-DF2 its top was over 0.1 eV lower (about 14% of a typical barrier) in 24, and that much higher in 11. Only 10 of the lower ones were converged saddles that lead to the products, and those were at most 0.5 eV lower.", "As a test of the program alone, VASP made r²SCAN+rVV10 single points on the same structures for 1099 steps of smaller fragments without spin. Its barriers differed from our DFT code's by a mean 0.004 eV (0.6% of their mean size), and by at most 0.03."], "outcome": "The top is a saddle that was converged on DFT's forces, with a negative curvature along its mode. DFT relaxations from its two sides gave the structures before and after it. Those could stop at 0.05 eV/Å, so either may be a shelf and no true minimum.", "top_above_the_reactants_eV": {"rev-vdW-DF2": 1.45, "r²SCAN+rVV10": 1.47, "optB88-vdW": 1.52, "RPBE": 1.34, "range": "0.18 eV, 12% of their mean size (0.07 eV without RPBE)"}, "reaction_energy_eV": {"rev-vdW-DF2": 0.39, "r²SCAN+rVV10": 0.26, "optB88-vdW": 0.42, "RPBE": 0.5, "range": "0.24 eV, 61% of their mean size (0.16 eV without RPBE)", "signs": "agree"}, "rates": {"about": "By transition-state theory, at kT/h over the highest in free energy of the top and the two sides, with no tunnelling, diffusion or count of equivalent paths. Where two fragments meet, a constant is per site, and is to be multiplied by both coverages. The adsorbate's atoms vibrate harmonically on a rigid slab, with imaginary modes and those under 50 cm⁻¹ raised to that, which understates the entropy of what is loosely bound.", "°C": [200, 300, 400], "forward": {"rev-vdW-DF2_zero_point_change_to_the_top_eV": -0.16, "rev-vdW-DF2_prefactor_over_the_top_at_300_°C_per_s": "1.6e+13", "log10_rate_constant_per_s": {"rev-vdW-DF2": [-0.6, 1.9, 3.6], "r²SCAN+rVV10": [-0.7, 1.8, 3.5], "optB88-vdW": [-1.4, 1.2, 3.1], "RPBE": [0.6, 2.9, 4.5], "range": [2.0, 1.7, 1.4], "range_without_RPBE": [0.8, 0.7, 0.5]}}, "backward": {"rev-vdW-DF2_zero_point_change_to_the_top_eV": -0.07, "rev-vdW-DF2_prefactor_over_the_top_at_300_°C_per_s": "1.8e+13", "log10_rate_constant_per_s": {"rev-vdW-DF2": [2.6, 4.5, 5.9], "r²SCAN+rVV10": [1.1, 3.3, 4.8], "optB88-vdW": [2.1, 4.1, 5.6], "RPBE": [5.0, 6.5, 7.6], "range": [3.9, 3.2, 2.8], "range_without_RPBE": [1.5, 1.2, 1.1]}}}, "in_rev-vdW-DF2": {"apart": {"CHNH*": "C to 1 Mo and 1 Si; N to 1 Mo and 1 Si", "CNH*": "C to 1 Mo and 2 Si; N to 1 Mo and 1 Si", "H*": "H to 1 Mo and 1 Si"}, "along_the_path": {"before": {"eV_against_the_top_on_the_structures_mesh": -0.82, "parting_C1–H2_Å": 1.1, "bonded": "C to 1 Mo and 1 Si; N to 1 Si"}, "top": {"eV_against_the_top_on_the_structures_mesh": 0.0, "parting_C1–H2_Å": 1.6, "bonded": "C to 1 Mo and 2 Si; H to 1 Mo; N to 1 Si"}, "after": {"eV_against_the_top_on_the_structures_mesh": -0.56, "parting_C1–H2_Å": 2.55, "bonded": "C to 1 Mo and 2 Si; H to 1 Mo and 1 Si; N to 1 Si"}}, "at_the_top": {"bonds_to_the_slab_Å": {"C1–Si(s)": [1.91, 2.32], "C1–Mo(s)": [2.12], "H2–Mo(s)": [1.83], "N3–Si(s)": [1.82]}, "own_bonds_Å": {"C1–N3": 1.35, "N3–H4": 1.03}, "bader_charge_e": -1.53, "bader_charges_e": {"C1": -0.41, "H2": -0.1, "N3": -1.4, "H4": 0.38}, "work_function_eV": {"clean": 5.07, "with_it": 4.67}, "d_band_centre_of_the_bonded_atoms_when_clean_eV": -0.1, "largest_move_of_a_slab_atom_Å": 0.47, "wavenumbers_cm-1": "985i 232 334 435 495 528 645 709 1223 1244 1575 3346", "structure_Å": "C1 0.00 0.00 0.52; H2 -1.33 -0.88 0.59; N3 1.04 -0.67 1.06; H4 1.67 -0.18 1.70; Mo(s) -1.02 -0.70 -1.20; Si(s) 1.46 -1.46 -0.52; Si(s) 0.10 1.88 0.21"}}, "run_times": ["a search for a fragment's poses with the learned potential PET-MAD (64 atoms): 224 s on 16 vCPUs (Intel Xeon).", "a search for a step's saddles with the learned potential PET-MAD (64 atoms): 738 s on 16 vCPUs (AMD EPYC).", "rev-vdW-DF2 search for a saddle and its ends in our DFT code, with the learned potential PET-MAD choosing the steps (64 atoms): 607 s on 16 vCPUs (Intel Xeon).", "rev-vdW-DF2 relaxation of a slab in our DFT code (60 atoms): 35 s on 16 vCPUs (Intel Xeon).", "rev-vdW-DF2 single point on a slab in our DFT code, with a search for lower electronic states, 3 runs (60 to 64 atoms): 17 to 202 s each on 16 vCPUs (AMD EPYC).", "r²SCAN+rVV10 single point on a slab in our DFT code, with a search for lower electronic states, 2 runs (60 to 64 atoms): 61 to 77 s each on 16 vCPUs (AMD EPYC).", "optB88-vdW single point on a slab in our DFT code, with a search for lower electronic states, 2 runs (60 to 64 atoms): 30 to 101 s each on 16 vCPUs (AMD EPYC, Intel Xeon).", "RPBE single point on a slab in our DFT code, with a search for lower electronic states, 2 runs (60 to 64 atoms): 17 to 34 s each on 16 vCPUs (AMD EPYC, Intel Xeon).", "searches for saddles and their ends with a learned potential, and not DFT (64 atoms): 16 s on one shared H100.", "rev-vdW-DF2 force constants of an adsorbate by finite differences in our DFT code (64 atoms): 171 s on 16 vCPUs (AMD EPYC)."]}